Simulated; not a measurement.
{"formula": "YOF", "space_group": "P4/nmm", "property": "Raman spectrum", "method": {"name": "harmonic modes at Γ, from force constants, Born charges and Raman tensors by perturbation theory in r²SCAN, with Placzek's formula for a powder's areas at 532 nm and 300 K, off resonance", "program": "The DFT code, with our own scripts for the modes, their symmetries and their areas", "known_error": "In our tests on 40 insulators, half of 110 measured Raman lines were met within 1.4%, and nine in ten within 7%; none of those crystals had an imaginary mode at Γ."}, "notes": ["Strongest means of largest area. Widths aren't calculated, and a narrow line may stand taller.", "Only a few kinds of bond are examined in naming a mode's motion, so it may also stretch others.", "The remaining notes are on the crystal's structure and ground state.", "A crystal with this formula and space group has been made, but this one began from another, predicted structure, and needn't have the same arrangement of atoms.", "The gap in r²SCAN is typically 20 to 30% too narrow, by our tests."], "caution": "Some of these results are doubtful; see the notes after them.", "structure": {"origin_choice": 2, "cell": {"a": 3.866, "c": 5.495}, "sites": [["Y", "2c", 0.25, 0.25, 0.1971], ["O", "2a", 0.75, 0.25, 0], ["F", "2c", 0.25, 0.25, 0.5988]], "relaxed_in": "r²SCAN", "starting_structure": "a guess, made by putting other elements into a known structure and scaling its cell"}, "values": {"lines_allowed_by_symmetry": 6, "strongest_line_cm-1": null, "strongest_line_percent_of_area": null, "strongest_line_efficiency_1e-9_per_cm_per_sr": null, "total_efficiency_1e-9_per_cm_per_sr": null, "lines": [{"frequency_cm-1": 123, "symmetry": "Eg", "area_percent_of_strongest": null, "kinetic_energy_and_motion": "Y 62%, F 36%"}, {"frequency_cm-1": 215, "symmetry": "Eg", "area_percent_of_strongest": null, "kinetic_energy_and_motion": "F 64%, Y 36%"}, {"frequency_cm-1": 271, "symmetry": "A1g", "area_percent_of_strongest": null, "kinetic_energy_and_motion": "Y 74%, F 26%"}, {"frequency_cm-1": 372, "symmetry": "B1g", "area_percent_of_strongest": null, "kinetic_energy_and_motion": "O 100%; stretches Y–O"}, {"frequency_cm-1": 375, "symmetry": "A1g", "area_percent_of_strongest": null, "kinetic_energy_and_motion": "F 74%, Y 26%; stretches Y–F"}, {"frequency_cm-1": 556, "symmetry": "Eg", "area_percent_of_strongest": null, "kinetic_energy_and_motion": "O 98%; stretches Y–O"}], "optical_modes_by_where_symmetry_allows_them": {"Raman": "2A1g + B1g + 3Eg", "infrared": "2A2u + 2Eu"}, "mean_electronic_permittivity": 3.18}, "ground_state": {"method": "r²SCAN", "program": "dft", "energy_above_hull_meV_per_atom": 114, "magnetic_order": "none"}, "notes_on_the_results": {"notes": ["By the unsettled areas, the line of largest area, at 372 cm⁻¹ and of symmetry B1g, has an efficiency of 62.5 × 10⁻⁹ per cm and steradian, and 30% of the area of all the lines. Together, they have 209 × 10⁻⁹ per cm and steradian.", "The line at 556 cm⁻¹ is 99% as strong as the strongest, so a small error could make them change places.", "No strongest line or area counts as a value, since the structure is unstable as calculated.", "In the vibration at 372 cm⁻¹, with the largest move of an atom taken as 0.1 Å, the first-order changes of length include −0.05 to +0.05 Å for Y–O (2.22 Å long).", "An imaginary frequency means that in r²SCAN the crystal would distort along that vibration. Moving the atoms along the vibration at 93i cm⁻¹ would lower the space group to Aem2 or Pmn2_1, or further, depending on how its components are combined.", "An imaginary mode, Eu at 93i cm⁻¹, isn't Raman-active, and so isn't among the lines.", "Its harmonic spectrum, by frozen waves, has a mode of 158i cm⁻¹ at M, so the crystal may distort at 0 K, and all of this is for the undistorted structure.", "The remaining notes are on the crystal's structure and ground state.", "The crystal lies 114 meV per atom above another structure of this formula, a measured one (COD 2106385) in space group R-3m."]}, "run_times": {"this_property": ["r²SCAN DFPT Γ-point phonons, permittivity and Born charges with their ground state (6 atoms, 108 k-points, further k-points of its own for the field's response): 21 s on 4 vCPUs (AMD EPYC).", "r²SCAN DFPT Raman tensors and χ⁽²⁾ with their ground state (6 atoms, 48 k-points, 100-point k-mesh for the density and further k-points of its own for the field's response): 26 s on 16 vCPUs (Intel Xeon).", "Together these used 8.3 vCPU-minutes."]}}